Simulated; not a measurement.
{"formula": "C2H10GaN", "space_group": "C2/c", "property": "band gap under pressure", "method": {"name": "r²SCAN+rVV10, from cells of slightly less and more volume with the shape and atoms relaxed, at 0 K", "program": "dft", "known_error": "In our tests of r²SCAN on nine mostly stiff crystals without moments, the gap's dE/d ln V was on average 1.0 eV from the measured one and its dE/dP 7 meV per GPa, though a soft crystal's error per GPa can be many times that."}, "notes": ["Its molecules, chains or layers are only weakly bound to one another, so the modulus, and any slope per GPa, is rough.", "The remaining notes are on the crystal's structure and ground state.", "In a crystal of molecules, the gap in r²SCAN+rVV10 was typically 35 to 45% narrower than by G₀W₀ in our tests."], "caution": "Some of these results are doubtful; see the notes after them.", "values": {"gap_slope_with_pressure_meV_per_GPa": null, "gap_slope_with_log_volume_eV": null, "least_direct_gap_slope_with_log_volume_eV": 0.78, "hydrostatic_bulk_modulus_GPa": 8.3}, "structure": {"cell": {"a": 16.448, "b": 6.163, "c": 10.087, "beta": 100.77}, "sites": [["N", "8f", 0.1394, 0.239, 0.0696], ["H", "8f", 0.0312, 0.1577, 0.1394], ["H", "8f", 0.0445, 0.1915, 0.9018], ["H", "8f", 0.0633, 0.4315, 0.171], ["H", "8f", 0.0753, 0.4672, 0.9311], ["H", "8f", 0.1076, 0.2084, 0.5472], ["H", "8f", 0.1182, 0.2182, 0.2683], ["H", "8f", 0.14, 0.2824, 0.8627], ["H", "8f", 0.1885, 0.3421, 0.0969], ["H", "8f", 0.2439, 0.0795, 0.7168], ["H", "8f", 0.2348, 0.0487, 0.4502], ["Ga", "8f", 0.1893, 0.0711, 0.5733], ["C", "8f", 0.0847, 0.2637, 0.1685], ["C", "8f", 0.0972, 0.2996, 0.9327]], "relaxed_in": "r²SCAN+rVV10", "starting_structure": "a measured one from the Crystallography Open Database"}, "ground_state": {"method": "r²SCAN+rVV10", "program": "dft", "energy_above_hull_meV_per_atom": 162, "band_gap_eV": 5.6, "magnetic_order": "none"}, "notes_on_the_results": {"notes": ["With 2% less and more volume (steps of 0.02 in ln V), and the shape and atoms relaxed, the pressure changes by +0.18 and −0.15 GPa, which is a bulk modulus of 8.3 GPa. Each 1% of volume changes a by 0.26%, b by 0.34% and c by 0.38%, and the angles too.", "The r²SCAN+rVV10 gap changes by 0 meV when squeezed and by −8 meV when stretched. Those make no single slope, as the bottom of the conduction bands moves to another k-point when squeezed. The squeezed side alone gives a dE/d ln V of 0.02 eV and the stretched side −0.41, and neither counts as a result.", "The least direct gap changes by −15 meV when squeezed and by +16 meV when stretched, so its dE/d ln V is 0.78 eV and its dE/dP is −94.8 meV per GPa.", "A slope of under 1 eV in the volume is within the method's error, so even its sign is unsure.", "The remaining notes are on the crystal's structure and ground state.", "Its volume ends 8% smaller than in the measured structure from which it began. The calculation leaves out thermal and zero-point expansion."]}, "run_times": {"this_property": ["r²SCAN+rVV10 relaxation in a fixed cell, 9 runs (56 atoms, 72 k-points): from 15 s (1 step) to 47 s (7 steps) on 16 vCPUs (Intel Xeon), summing to 5.2 min.", "r²SCAN+rVV10 single point with band energies, 3 runs (56 atoms, 24 k-points): from 15 s (bands at 28 k-points) to 21 s (bands at 51 k-points) on 16 vCPUs, summing to 57 s.", "Together these used 99 vCPU-minutes."]}}